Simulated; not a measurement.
{"formula": "MgIn2Ga9", "space_group": "P4/mmm", "property": "electric field gradients and quadrupole couplings", "method": {"name": "r²SCAN", "program": "dft", "known_error": "In our tests on 74 crystals, 83 quadrupole couplings of various elements lay typically 10% from the measured ones, and within 25% four times in five, though small ones can be far off."}, "notes": ["The gradients are for atoms at rest. Vzz is the tensor's principal value of largest size. A coupling is the size of eQVzz/h, for the isotope's tabulated quadrupole moment Q (Stone, IAEA, INDC(NDS)-0833, 2021). A site's number counts its element's sites in the structure's order.", "Spin–orbit coupling is left out, which can move the gradients at and beside In. In our tests it moved some heavy elements' by next to nothing, and Bi's in Bi₂Se₃ by over half."], "caution": "Some of these results are doubtful; see the notes after them.", "values": {"sites": {"Mg": {"Vzz_1e21_V_per_m2": 0.31, "asymmetry": 0.0, "isotope": "25Mg", "quadrupole_coupling_size_MHz": 1.49, "highest_NQR_line_MHz": 0.446}, "In": {"Vzz_1e21_V_per_m2": 3.43, "asymmetry": 0.0, "isotope": "115In", "quadrupole_coupling_size_MHz": 64.0, "highest_NQR_line_MHz": 10.7}, "Ga1": {"Vzz_1e21_V_per_m2": 4.69, "asymmetry": 0.0, "Vzz_axis": "along c", "isotope": "69Ga", "quadrupole_coupling_size_MHz": 19.4, "highest_NQR_line_MHz": 9.7}, "Ga2": {"Vzz_1e21_V_per_m2": -3.56, "asymmetry": 0.61, "Vzz_axis": "at right angles to c", "isotope": "69Ga", "quadrupole_coupling_size_MHz": 14.7, "highest_NQR_line_MHz": 7.8}, "Ga3": {"Vzz_1e21_V_per_m2": 1.51, "asymmetry": 0.0, "Vzz_axis": "along c", "isotope": "69Ga", "quadrupole_coupling_size_MHz": 6.25, "highest_NQR_line_MHz": 3.13}, "Ga4": {"Vzz_1e21_V_per_m2": -2.63, "asymmetry": 0.94, "Vzz_axis": "at right angles to c", "isotope": "69Ga", "quadrupole_coupling_size_MHz": 10.9, "highest_NQR_line_MHz": 6.18}}}, "structure": {"cell": {"a": 3.945, "c": 15.278}, "sites": [["Mg", "1a", 0, 0, 0], ["In", "2g", 0, 0, 0.2997], ["Ga", "1c", 0.5, 0.5, 0], ["Ga", "2e", 0, 0.5, 0.5], ["Ga", "2h", 0.5, 0.5, 0.3679], ["Ga", "4i", 0, 0.5, 0.145]], "relaxed_in": "r²SCAN", "starting_structure": "a calculated one from the Alexandria database"}, "ground_state": {"method": "r²SCAN", "program": "dft", "energy_above_hull_meV_per_atom": 120, "magnetic_order": "none"}, "notes_on_the_results": {"notes": ["At Ga2, a coarser mesh of k-points changes the gradient by 9%.", "At Ga3, a coarser mesh of k-points changes the gradient by 11%.", "At Ga4, a coarser mesh of k-points changes the gradient by 9%.", "By Löwdin's projections, Ga1's p orbital along the axis of Vzz holds 0.61 electrons, and the two across it 0.84 each on average; Ga2's p orbital along the axis of Vzz holds 0.65 electrons, and the two across it 0.60 each on average; Ga4's p orbital along the axis of Vzz holds 0.71 electrons, and the two across it 0.64 each on average. These counts move charge from anions to cations, so they compare only between sites with like neighbours, and to about 0.03 electron. In our tests such counts followed large changes of a gradient, but not always those of about 10%.", "At Mg and In, a coarser mesh of k-points may change the gradient by up to a quarter, or by 0.04 × 10²¹ V/m² where it is small.", "Where the asymmetry is near 1, Vzz's sign and axis say little.", "The remaining notes are on the crystal's structure and ground state.", "The crystal's relaxation moved far from the starting structure.", "Started from a learned potential's guess instead, DFT relaxes the crystal into another form, with space group P4/mmm and 19.73 Å³ per atom, which is 12 meV per atom lower, and which the energy above the hull doesn't count."]}, "run_times": {"this_property": ["r²SCAN single point with electric field gradients (12 atoms, 768 k-points): 12 s on 16 vCPUs (Intel Xeon).", "r²SCAN single point with electric field gradients (12 atoms, 392 k-points): 46 s on 4 vCPUs (Intel Xeon).", "r²SCAN single point (12 atoms, 392 k-points): 62 s on 4 vCPUs (Intel Xeon).", "Together these used 10 vCPU-minutes."]}}